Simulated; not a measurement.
{"formula": "Ba2BiFeS5", "space_group": "Pnma", "property": "relaxed structure and ground state", "method": {"name": "LAK", "program": "VASP 6.6.1", "in_general": "The crystal is relaxed with density functional theory in VASP, a plane-wave PAW code, using LAK, a meta-GGA functional, with spin. DFT starts from a learned potential's guess (PET-MAD or PET-OMat) where that lies near the starting structure, and from the starting structure too where the guess goes far. A few collinear magnetic orders are tried wherever a moment survives, and the relaxation keeps the starting symmetry unless such an order lowers it. All this is at 0 K, for perfectly ordered crystals, without zero-point energy, spin–orbit coupling, a Hubbard U or long-range dispersion forces. VASP gives the energies, forces and stresses, and our own optimiser moves the atoms and the cell, with the stress corrected for the finite cutoff.", "caveats": ["Spin–orbit coupling, which is left out, may narrow this gap. In our tests on 266 insulators with bismuth, pooled over methods from PBE and r²SCAN to hybrids and G₀W₀, it took 0.45 eV off the gap in the median, and up to 1.7."]}, "values": {"volume_Å3_per_atom": 28.44, "density_g_per_cm3": 4.54, "formation_energy_eV_per_atom": -1.451, "band_gap_eV": 1.74, "least_direct_gap_eV": 1.74, "magnetic_order": "antiferromagnetic", "net_spin_moment_μB_per_formula_unit": 0.0, "largest_atomic_spin_moment_μB": 3.64}, "structure": {"cell": {"a": 12.393, "b": 9.013, "c": 9.167}, "sites": [["Ba", "8d", 0.1765, 0.0074, 0.1179], ["Bi", "4c", 0.4819, 0.25, 0.971], ["Fe", "4c", 0.4041, 0.25, 0.3243], ["S", "4c", 0.0042, 0.25, 0.9742], ["S", "4c", 0.2268, 0.25, 0.3812], ["S", "4c", 0.288, 0.25, 0.8731], ["S", "8d", 0.0572, 0.5478, 0.6798]], "relaxed_in": "LAK", "starting_structure": "a measured one from the Crystallography Open Database", "before_relaxation": {"space_group": "Pnma", "cell": {"a": 12.121, "b": 8.913, "c": 8.837}, "sites": [["Ba", "8d", 0.1774, 0.0089, 0.1166], ["Bi", "4c", 0.4827, 0.25, 0.9673], ["Fe", "4c", 0.4052, 0.25, 0.3279], ["S", "4c", 0.0054, 0.25, 0.963], ["S", "4c", 0.2249, 0.25, 0.3835], ["S", "4c", 0.2854, 0.25, 0.8737], ["S", "8d", 0.0552, 0.5457, 0.6815]]}}, "measured": ["Measured at an unlisted temperature: a = 12.121 Å, b = 8.913 Å and c = 8.837 Å (Geng et al., Inorganic Chemistry, 2011; COD 4324723). The relaxed volume is 7.2% larger. In the measured cell, the relaxed fractional coordinates put every atom within 0.10 Å of its measured place."], "notes_on_the_results": {"notes": ["Relaxed Ba₂BiFeS₅: space group Pnma, 36 atoms in the primitive cell, 28.44 Å³ per atom, 4.54 g/cm³", "Neighbours: Ba has 8 S at 3.32 to 3.46 Å. Bi has 6 S (3 at 2.56 to 2.69 and 3 at 3.16 to 3.32 Å). Fe has 4 S (1 at 2.22, 1 at 2.26 and 2 at 2.30 Å) [FeS₄ tetrahedron, angles 105 to 111°]. S1 has 1 Fe at 2.22 Å and 4 Ba at 3.33 Å. S2 has 1 Fe at 2.26 Å, 4 Ba (2 at 3.32 and 2 at 3.39 Å) and 1 Bi at 3.32 Å. S3 has 1 Bi at 2.56 Å and 4 Ba (2 at 3.32 and 2 at 3.42 Å). S4 has 1 Fe at 2.30 Å, 2 Bi at 2.69 and 3.16 Å and 2 Ba at 3.37 and 3.46 Å. The shortest Bi–Fe distance is 3.38 Å and Ba–Fe 3.69 Å.", "Formation energy: −1.451 eV per atom, from bcc Ba (space group Im-3m), rhombohedral Bi (space group R-3m), ferromagnetic bcc Fe (space group Im-3m) and orthorhombic S₈ (space group Fddd).", "Magnetism: antiferromagnetic, with no net moment. Spins are opposed in all of the Fe–Fe pairs at 6.03 Å and in half at 6.34 Å. The moments within atomic spheres, whose radii are about 0.4 of each atom's shortest bond and so grow with it, are Fe ±3.64, S1 ±0.18, S2 ±0.15, S4 ±0.13 μB. With these spins parallel, the net moment is 5.00 μB per formula unit, which counts the spin outside the spheres too.", "This is the lowest state found from ten collinear starts. On the structure relaxed from parallel spins, rougher runs with fewer k-points give the states these energies in meV per Fe, by the share of Fe–Fe pairs that are opposed: this order (all at 6.03 Å and half at 6.34 Å), −8.1; half at 6.03 Å and half at 6.34 Å, −6.4; half at 6.03 Å and none at 6.34 Å, −3.2; none at 6.03 Å and half at 6.34 Å, −3.0; parallel, 0. With the full k-points, and relaxed only where that promised a gain, this state lies 6.3 meV per Fe below parallel spins. Relaxing this order promised next to no gain, so its structure is the one to which the parallel start relaxed. The list leaves out further states, from −2.7 up.", "Band gap (LAK): 1.74 eV, direct. That is in the zone of the magnetic cell, which is twice as large as the crystal's primitive cell and folds its bands. Spin–orbit coupling, which is left out, may narrow this gap. In our tests on 266 insulators with bismuth, pooled over methods from PBE and r²SCAN to hybrids and G₀W₀, it took 0.45 eV off the gap in the median, and up to 1.7."]}, "run_times": {"this_calculation": ["The learned potential PET-OMat, first guess at the structure, which DFT may not use (36 atoms): 11 s on 4 vCPUs (AMD EPYC).", "VASP, LAK single point, 12 runs (spin-polarised): from 8.8 min (36 atoms, 4 k-points, light settings) to 46 min (72 atoms, 2 k-points, light settings) on 16 vCPUs, summing to 6.2 h.", "VASP, LAK single point (36 atoms, 4 k-points, light settings): 22 min on 4 vCPUs (Intel Xeon).", "VASP, LAK single point, 2 runs (72 atoms, 12 k-points, spin-polarised): 1.9 to 4.7 h each on 32 vCPUs.", "The learned potential PET-OMat, finite-difference Hessian to precondition DFT's relaxation (36 atoms): 9 s on 4 vCPUs (AMD EPYC).", "VASP, LAK relaxation (36 atoms, 8 k-points, spin-polarised, 8 steps): 2.7 h on 16 vCPUs (AMD EPYC).", "VASP, LAK single point with band energies, unfinished (72 atoms, 12 k-points, spin-polarised): 4.7 h on 32 vCPUs (Intel Xeon).", "VASP, check of an input that wasn't run, unfinished: 2 s on 32 vCPUs (AMD EPYC).", "VASP, LAK single point with band energies (72 atoms, 12 k-points, bands at 54 k-points, spin-polarised): 9.6 h on 32 vCPUs (Intel Xeon).", "Together these used 813 vCPU-hours."]}}